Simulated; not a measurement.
{"formula": "CeSi", "space_group": "Pnma", "property": "relaxed structure and ground state", "method": {"name": "r²SCAN+D3", "program": "dft", "in_general": "The crystal is relaxed with density functional theory in a plane-wave PAW code, using r²SCAN+D3, with spin. That is r²SCAN, a meta-GGA functional, with the D3(BJ) correction for dispersion forces. DFT starts from a learned potential's guess (PET-MAD or PET-OMat) where that lies near the starting structure, and from the starting structure too where the guess goes far. A few collinear magnetic orders are tried wherever a moment survives, and the relaxation keeps the starting symmetry unless such an order lowers it. All this is at 0 K, for perfectly ordered crystals, without zero-point energy, spin–orbit coupling or a Hubbard U. D3 adds an attraction between pairs of atoms, whose strength goes by their elements and their numbers of neighbours. It is used with Becke–Johnson damping and without its three-body term. D4 has one, but its pair terms differ too, since they depend on charges and have other fitted numbers. In the binding between layers, chains or molecules, that difference outweighed the triples in about half of 38 crystals that we compared. For some elements the pairs' strength can change abruptly with the number of neighbours, which put steps of up to 75 meV per atom in the energies of their measured crystals as we scaled the cells. Such steps turned up with Cr, Mn, Fe, Co, Ni, Ge, Mo, Tc, Ru, Pd, In, Sn, W, Re, Tl and Pb, though seldom with some of them."}, "notes": ["r²SCAN leaves the 4f electron of trivalent Ce at the Fermi level, which can make an insulator a metal. A partly filled 4f shell has several states in r²SCAN, and a calculation can end in one that is up to 0.1 eV per atom above the lowest."], "values": {"volume_Å3_per_atom": 23.95, "density_g_per_cm3": 5.83, "formation_energy_eV_per_atom": -0.727, "band_gap_eV": 0.0, "magnetic_order": "ferromagnetic", "net_spin_moment_μB_per_formula_unit": 1.42, "largest_atomic_spin_moment_μB": 1.06}, "structure": {"cell": {"a": 8.22, "b": 3.934, "c": 5.926}, "sites": [["Ce", "4c", 0.179, 0.25, 0.1141], ["Si", "4c", 0.0338, 0.25, 0.6153]], "relaxed_in": "r²SCAN+D3", "starting_structure": "a measured one from the Crystallography Open Database", "before_relaxation": {"space_group": "Pnma", "cell": {"a": 8.3, "b": 3.955, "c": 5.952}, "sites": [["Ce", "4c", 0.1794, 0.25, 0.113], ["Si", "4c", 0.0336, 0.25, 0.6205]]}}, "measured": ["Measured at an unlisted temperature: a = 8.300 Å, b = 3.955 Å and c = 5.952 Å (Schobinger-Papamantellos and Buschow, Journal of Magnetism and Magnetic Materials 130, 242, 1994; COD 1528027). The relaxed volume is 1.9% smaller. In the measured cell, the relaxed fractional coordinates put every atom within 0.04 Å of its measured place."], "notes_on_the_results": {"notes": ["Relaxed CeSi: space group Pnma, 8 atoms in the primitive cell, 23.95 Å³ per atom, 5.83 g/cm³", "Neighbours: Ce has 7 Si at 3.07 to 3.22 Å and 8 Ce (4 at 3.74, 2 at 3.79 and 2 at 3.93 Å). Si has 2 Si at 2.46 Å (106° apart) and 7 Ce at 3.07 to 3.22 Å.", "Formation energy: −0.727 eV per atom, from fcc Ce (space group Fm-3m) and Si (space group Fd-3m).", "Magnetism: undecided, since the lowest states are too close to rank with confidence. One has a net moment of 0.7 μB per formula unit, and the results here are for another, which is ferromagnetic, with a net moment of 1.42 μB per formula unit (μ₀M = 0.345 T). The moments within atomic spheres, whose radii are about 0.4 of each atom's shortest bond and so grow with it, are Ce 1.06 μB.", "This is the lowest state found from 15 collinear starts. On the structure relaxed from parallel spins, rougher runs with fewer k-points give the states these energies in meV per Ce, by the share of Ce–Ce pairs that are opposed: half at 3.74 Å, none at 3.79 Å and half at 4.41 Å, −1.3; parallel, 0; half at 3.74 Å, 1/4 at 3.79 Å and 1/4 at 4.41 Å, +3.1; half at 3.74 Å, half at 3.79 Å and none at 4.41 Å, +10.8; all at 3.74 Å, none at 3.79 Å and all at 4.41 Å, +15.6. With each relaxed and with the full k-points, none of them lies lower. The list leaves out further states, from +11.2 up.", "Band gap (r²SCAN+D3): none, so it is a metal. The density of states at the Fermi level, averaged over about 0.1 eV, is 1.25 per eV per atom. Its spin polarisation is 22%, in favour of the majority spin."]}, "run_times": {"this_calculation": ["r²SCAN+D3 single point, 13 runs (8 atoms): from 16 s (168 k-points, light settings) to 2.7 min (168 k-points, spin-polarised, light settings) on 4 vCPUs, summing to 16 min.", "r²SCAN+D3 single point, 11 runs (spin-polarised): from 25 s (16 atoms, 90 k-points, light settings) to 19 min (16 atoms, 96 k-points, light settings) on 16 vCPUs, summing to 54 min.", "r²SCAN+D3 relaxation (8 atoms, 210 k-points, spin-polarised, 6 steps): 2.4 min on 16 vCPUs (Intel Xeon).", "r²SCAN+D3 relaxation (16 atoms, 120 k-points, spin-polarised, 5 steps): 11 min on 32 vCPUs (AMD EPYC).", "r²SCAN+D3 relaxation, with its SCF unconverged (16 atoms, 120 k-points, spin-polarised): 5.1 min on 16 vCPUs (Intel Xeon).", "r²SCAN+D3 single point with band energies (8 atoms, 432 k-points, bands at 212 k-points, spin-polarised): 3.9 min on 16 vCPUs (Intel Xeon).", "s-dftd3, D3 dispersion energies at several volumes (8 atoms): 1 s on 4 vCPUs (AMD EPYC).", "Together these used 24 vCPU-hours."]}}